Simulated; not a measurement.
{"formula": "ScFeP", "space_group": "P-62m", "property": "orbital make-up of the electronic states", "method": {"name": "r²SCAN, with Löwdin's projections of the states", "program": "our DFT code", "known_error": "In our tests on 61 crystals, our DFT code and VASP agreed within 0.05 eV on a centre and 1 point on a share nine times in ten, but another choice of orbitals often changes a share by 10 to 60% of itself, and typically moves a centre by 0.1 eV, or by 0.3 for an early metal's d and 0.7 for a metal's p."}, "notes": ["Our DFT code projects the states on free atoms' orbitals, made orthogonal by Löwdin's method, and our own script averages over energy, so counts and shares are approximate.", "A shell's centre is the mean energy of the middle 80% of its filled states, over all its element's atoms, and its marks are the means around their 10% and 90% points. Its count includes its share of the bonds, so a formally empty shell has one too.", "Energies are from the Fermi level, and states are counted down to −12 eV, or −17 for Sc 3d and P 3p. A shell may have gaps between its marks, so its centre is a mean and needn't be a level. Weight in a distant band can pull a mark far out, and the centre too.", "Densities of states are of both spins, and are converged to about 5%, except beside narrow peaks and in dips. Those at the Fermi level are averaged over about 0.1 eV, so beside a steep edge they take in its tail.", "The rest of the states lies in shells that aren't named, such as most elements' outer s, or in no orbital, as between the atoms. Most metals' empty p shells aren't projected on, so their neighbours' counts and shares take in part of that weight.", "The d shell of Sc is wide enough to take in part of the neighbours' states, so its weight in the filled states and at the Fermi level can be too high.", "The remaining notes are on the crystal's structure and ground state.", "r²SCAN puts the magnetic metals Cr, Fe and Co too low in energy beside many of their compounds, so one that has been made can seem unstable, most of all where that element is among its competing phases.", "A non-collinear magnetic order, of which none was calculated, may be lower.", "r²SCAN can give a metal moments that are too large, or that the real one lacks, and can choose the wrong order."], "caution": "The crystal's structure or ground state is in some doubt; see the notes after the results.", "structure": {"cell": {"a": 6.441, "c": 3.543}, "sites": [["Sc", "3f", 0.4079, 0, 0], ["Fe", "3g", 0.7563, 0, 0.5], ["P", "1a", 0, 0, 0], ["P", "2d", "1/3", "2/3", 0.5]], "relaxed_in": "r²SCAN", "starting_structure": "a calculated one from the Alexandria database"}, "values": {"filled_shells": {"Sc 3d": {"electrons_per_atom": 2.1, "centre_eV": -2.65, "lower_mark_eV": -7.6, "upper_mark_eV": -0.5}, "Fe 3d": {"electrons_per_atom": 6.9, "centre_eV": -2.06, "lower_mark_eV": -4.4, "upper_mark_eV": -0.5}, "P 3p": {"electrons_per_atom": 4.0, "centre_eV": -4.37, "lower_mark_eV": -6.2, "upper_mark_eV": -2.0}}, "states_at_the_fermi_level_per_eV_per_atom": 0.37, "mean_states_per_eV_per_atom_in_ranges_from_the_fermi_level": {"−1.5 to 0 eV": 0.77, "−0.3 to 0 eV": 0.43, "0 to 0.3 eV": 0.38, "0 to 1.5 eV": 0.47}, "shares_at_the_fermi_level_percent": {"Fe 3d": 55, "Sc 3d": 30, "P 3p": 7, "the rest": 7}, "states_at_the_fermi_level_per_eV_per_atom_of_its_element": {"Sc 3d": 0.33, "Fe 3d": 0.62, "P 3p": 0.081}}, "ground_state": {"method": "r²SCAN", "program": "our DFT code", "energy_above_hull_meV_per_atom": 106, "magnetic_order": "ferrimagnetic"}, "notes_on_the_results": {"notes": ["Within 1.5 eV of the Fermi level the density of states, per eV and atom and averaged over about 0.1 eV, is highest (1.10) at −0.75 eV. It stays above half of that from −2.83 to −0.23 eV, which reaches beyond those 1.5 eV. Within 1.5 eV of the Fermi level it is lowest (0.37) at +0.10 eV.", "The remaining notes are on the crystal's structure and ground state.", "Another structure of this formula, one built by analogy with a form of ScNiP, in space group Pnma, lies 44 meV per atom below the crystal.", "In its magnetic order, a distortion shifts atoms by up to 0.01 Å, which is averaged out in the structure that is given."]}, "run_times": {"this_property": ["Our DFT code, r²SCAN single point with density of states (9 atoms, 490 k-points, 2,736-point k-mesh for the density of states, spin-polarised): 2.0 min on 16 vCPUs (AMD EPYC)."]}}